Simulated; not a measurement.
{"series": "Oxygen vacancies in amorphous In–Sb oxide (In:Sb = 5:1)", "what_changes": "the site, named by the metals about the O that was taken out", "about": "These values are gathered from the members' own records, and the series may have further members that aren't given here. A pair of members is compared in the methods that have both. The methods disagree on it if two put it in opposite orders, each by more than any stated margin, and it's otherwise too close to tell if one is within that margin. Signs are counted likewise. A percentage is null where the mean size is within the margin. Agreement between methods doesn't show that they're right.", "quantities": [{"quantity": "the level (+2/0) from the conduction edge, in eV", "methods_and_checks": ["Plane-wave PAW DFT, in periodic amorphous cells of 52 to 72 metal atoms that a learned potential quenched and r²SCAN relaxed. r²SCAN found the structures, and the hybrids are single points there. DD-PBE0 has 1/ε∞ of exact exchange, and HISS is a double range-separated hybrid. \"HSE06, relaxed\" is no single point, but has each structure converged again in HSE06. At each charge DFT relaxed starting structures about the site, and for a full shell that stayed there a learned potential proposed more. The lowest form at the site was taken, which needn't be the lowest in the cell. Where hops were searched, it then settled, step by step, into any lower minimum that it reaches with its electrons kept, either over less than 0.2 eV or, if that minimum is no hop away, by a way no higher than its lowest hop. Values are for the settled form unless they say otherwise. A vacancy lies at that O site of the perfect film which is left over when all O are matched to those by the least movement, so it can move while trapped electrons stay on some of the same metals. An ionised one often settles at another site, and its main level then includes that move. Annealing, which wasn't done, would let an ionised one find lower sites and the glass close up further about it, and so raise its levels. Where no other start held two electrons, some moved metals or an O by 1 to 3 Å to make room for them, and how fast such a form arises is unknown. A formation energy has the Fermi level at the conduction edge, counts O from ½O₂ and H from ½H₂ at rest, and has Kumagai and Oba's correction for a charge's images. A level (q/q′) is the Fermi level at which those charges tie. Levels are counted from the same method's conduction edge in the perfect cell, with its atoms at rest, so a negative one is in the gap and a positive one in the band. A site that has no such form, as one that traps nothing, has no value. A random sample of defects was repeated, across some tens of amorphous oxides of In or Sn with various other cations. From each method's conduction edge, 136 levels lay on average 0.53 eV higher in r²SCAN than in the RPA with G₀W₀'s edge, and 0.38 higher in HSE06 (20 and 14% of G₀W₀'s gap). DD-PBE0's and HISS's differed from the RPA's by 2 and 4% of it (root mean squares), though their gaps are 19 and 23% wider. None of those was a one-electron level, or that of a hydroxyl's own search. Shallow forms may ionise in a larger cell. Nothing that this method gives for defects in this film has been checked against measurements. Against six measured amorphous oxides with Sn or Mg, HSE06's gaps were on average 31% too narrow, and HISS's and DD-PBE0's 12 and 15% off (root mean squares). What follows is of the same method in oxides of In, Ga and Zn alone. We found no measured thermodynamic level or formation energy of this defect in an amorphous film, so those and their trends with composition are unchecked. In crystalline ZnO, each method makes the vacancy deep, with no stable +1 charge, as is observed. Its filled level's depth there was 32% (1.0 eV) less than its absorption peak's energy in HSE06, which misses our bar of 0.8 eV, and 9 to 11% less in DD-PBE0 and HISS. With no bar set, 53 neutral vacancies' filled levels in amorphous InGaZnO₄ were compared with the mean optical depths of states in two sorts of transistor, which were put down to vacancies only by comparison with DFT. On average HSE06's were 17 and 31% too shallow, DD-PBE0's 36 and 13% too deep, and HISS's within 15%. HSE06's gap of amorphous InGaZnO₄ is 21% under measured ones, and DD-PBE0's and HISS's are 8 to 9% over."], "members": [{"member": "cell 1, site 126 (InSb)", "r²SCAN": 0.13}, {"member": "cell 1, site 154 (In4)", "note": "Its defect led to a lower form of the cell.", "r²SCAN": 0.37}, {"member": "cell 2, site 114 (In3Sb)", "r²SCAN": 0.48}, {"member": "cell 2, site 60 (In4)", "r²SCAN": 1.44}, {"member": "cell 3, site 106 (InSb)", "note": "Its defect led to a lower form of the cell."}, {"member": "cell 3, site 70 (In3Sb)", "note": "Its trapped form is shallow in r²SCAN.", "r²SCAN": 1.12}, {"member": "cell 4, site 136 (In3Sb)", "note": "Its trapped form is shallow in r²SCAN."}, {"member": "cell 4, site 91 (In2Sb2)", "note": "Its defect led to a lower form of the cell.", "r²SCAN": 0.96}, {"member": "cell 5, site 111 (In4)", "r²SCAN": 0.42}, {"member": "cell 5, site 125 (In3Sb)", "note": "Its trapped form is shallow in r²SCAN.", "r²SCAN": 0.64}, {"member": "cell 6, site 141 (In2Sb)", "r²SCAN": 0.12}, {"member": "cell 6, site 68 (In4)", "note": "It traps nothing in r²SCAN."}]}, {"quantity": "the level (+2/0) from the conduction edge once each charge has made the most downhill of its lowest few hops, if any, in eV", "methods_and_checks": ["Plane-wave PAW DFT, in periodic amorphous cells of 52 to 72 metal atoms that a learned potential quenched and r²SCAN relaxed. r²SCAN found the structures, and the hybrids are single points there. DD-PBE0 has 1/ε∞ of exact exchange, and HISS is a double range-separated hybrid. \"HSE06, relaxed\" is no single point, but has each structure converged again in HSE06. At each charge DFT relaxed starting structures about the site, and for a full shell that stayed there a learned potential proposed more. The lowest form at the site was taken, which needn't be the lowest in the cell. Where hops were searched, it then settled, step by step, into any lower minimum that it reaches with its electrons kept, either over less than 0.2 eV or, if that minimum is no hop away, by a way no higher than its lowest hop. Values are for the settled form unless they say otherwise. A vacancy lies at that O site of the perfect film which is left over when all O are matched to those by the least movement, so it can move while trapped electrons stay on some of the same metals. An ionised one often settles at another site, and its main level then includes that move. Annealing, which wasn't done, would let an ionised one find lower sites and the glass close up further about it, and so raise its levels. Where no other start held two electrons, some moved metals or an O by 1 to 3 Å to make room for them, and how fast such a form arises is unknown. A formation energy has the Fermi level at the conduction edge, counts O from ½O₂ and H from ½H₂ at rest, and has Kumagai and Oba's correction for a charge's images. A level (q/q′) is the Fermi level at which those charges tie. Levels are counted from the same method's conduction edge in the perfect cell, with its atoms at rest, so a negative one is in the gap and a positive one in the band. A site that has no such form, as one that traps nothing, has no value. A random sample of defects was repeated, across some tens of amorphous oxides of In or Sn with various other cations. From each method's conduction edge, 136 levels lay on average 0.53 eV higher in r²SCAN than in the RPA with G₀W₀'s edge, and 0.38 higher in HSE06 (20 and 14% of G₀W₀'s gap). DD-PBE0's and HISS's differed from the RPA's by 2 and 4% of it (root mean squares), though their gaps are 19 and 23% wider. None of those was a one-electron level, or that of a hydroxyl's own search. Shallow forms may ionise in a larger cell. Nothing that this method gives for defects in this film has been checked against measurements. Against six measured amorphous oxides with Sn or Mg, HSE06's gaps were on average 31% too narrow, and HISS's and DD-PBE0's 12 and 15% off (root mean squares). What follows is of the same method in oxides of In, Ga and Zn alone. We found no measured thermodynamic level or formation energy of this defect in an amorphous film, so those and their trends with composition are unchecked. In crystalline ZnO, each method makes the vacancy deep, with no stable +1 charge, as is observed. Its filled level's depth there was 32% (1.0 eV) less than its absorption peak's energy in HSE06, which misses our bar of 0.8 eV, and 9 to 11% less in DD-PBE0 and HISS. With no bar set, 53 neutral vacancies' filled levels in amorphous InGaZnO₄ were compared with the mean optical depths of states in two sorts of transistor, which were put down to vacancies only by comparison with DFT. On average HSE06's were 17 and 31% too shallow, DD-PBE0's 36 and 13% too deep, and HISS's within 15%. HSE06's gap of amorphous InGaZnO₄ is 21% under measured ones, and DD-PBE0's and HISS's are 8 to 9% over."], "members": [{"member": "cell 1, site 126 (InSb)", "r²SCAN": 0.64}, {"member": "cell 1, site 154 (In4)", "note": "Its defect led to a lower form of the cell.", "r²SCAN": 0.84}, {"member": "cell 2, site 114 (In3Sb)", "r²SCAN": 0.48}, {"member": "cell 2, site 60 (In4)"}, {"member": "cell 3, site 106 (InSb)", "note": "Its defect led to a lower form of the cell.", "r²SCAN": 0.58}, {"member": "cell 3, site 70 (In3Sb)", "note": "Its trapped form is shallow in r²SCAN.", "r²SCAN": 1.35}, {"member": "cell 4, site 136 (In3Sb)", "note": "Its trapped form is shallow in r²SCAN."}, {"member": "cell 4, site 91 (In2Sb2)", "note": "Its defect led to a lower form of the cell.", "r²SCAN": 0.85}, {"member": "cell 5, site 111 (In4)", "r²SCAN": 1.0}, {"member": "cell 5, site 125 (In3Sb)", "note": "Its trapped form is shallow in r²SCAN.", "r²SCAN": 0.99}, {"member": "cell 6, site 141 (In2Sb)", "r²SCAN": 0.19}]}, {"quantity": "the level (+2/0) from the conduction edge with both charges at the chosen site, before any settling elsewhere, in eV"}, {"quantity": "the formation energy at charge +2, in eV"}, {"quantity": "the formation energy at charge 0, in eV"}, {"quantity": "the barrier of the lowest hop found at charge +2 (the vacancy moves), in eV"}, {"quantity": "the barrier of the lowest hop found at charge 0 (the vacancy moves), in eV"}]}